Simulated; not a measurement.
{"formula": "Ti3RhN", "space_group": "Cmcm", "property": "plasma frequency and Fermi velocity", "method": {"name": "r²SCAN", "program": "The DFT code and BoltzTraP2 26.3.1", "known_error": "In our tests on 28 metals, its plasma frequencies missed the measured ones by 13% in the median and were mostly too high, most of all in the magnets Fe and FeSn, at 1.7 and 2.6 times the measured."}, "notes": ["BoltzTraP2 interpolated the bands from 273 irreducible k-points. The sums over the Fermi surface are at 300 K, without spin–orbit coupling. The plasma frequency is Drude's, unscreened. All electrons are taken to have one mean free path λ, which isn't calculated. Correlations that make electrons heavier are left out."], "structure": {"cell": {"a": 2.981, "b": 10.951, "c": 8.192}, "sites": [["Ti", "4c", 0, 0.0487, 0.25], ["Ti", "8f", 0, 0.3745, 0.0544], ["Rh", "4c", 0, 0.7446, 0.25], ["N", "4a", 0, 0, 0]], "relaxed_in": "r²SCAN", "starting_structure": "a calculated one from the Alexandria database"}, "values": {"plasma_frequency_eV": 2.61, "rms_fermi_velocity_1e5_m_per_s": 3.04, "resistivity_times_mean_free_path_1e-16_ohm_m2": 23.1, "lowest_plasma_frequency_eV": 1.98, "highest_plasma_frequency_eV": 2.97, "resistivity_times_mean_free_path_along_best_axis_1e-16_ohm_m2": 18.2, "resistivity_times_mean_free_path_along_worst_axis_1e-16_ohm_m2": 43.0}, "ground_state": {"method": "r²SCAN", "program": "dft", "energy_above_hull_meV_per_atom": 0, "magnetic_order": "none"}, "notes_on_the_results": {"notes": ["The plasma frequency is 2.97 eV along c, 2.79 along a and 1.98 along b, with a root mean square of 2.61. On their own k-mesh, these sums have 0.38 states per eV and atom at the Fermi level.", "The resistivity times λ is 18.2 × 10⁻¹⁶ Ω m² along c, 19.3 along a and 43.0 along b, with a harmonic mean of 23.1."]}, "run_times": {"this_property": ["r²SCAN single point with band energies, 3 runs (10 atoms, 432 k-points): from 12 s (bands at 134 k-points) to 14 s (bands at 320 k-points) on 16 vCPUs (AMD EPYC), summing to 38 s.", "BoltzTraP2, band interpolation and Boltzmann transport, 2 runs (10 atoms, 6 bands): 4 s (134 irreducible k-points) and 4 s (273 irreducible k-points) on 4 vCPUs (AMD EPYC).", "Together these used 11 vCPU-minutes."]}}